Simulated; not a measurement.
{"formula": "SnO2", "space_group": "P4_2/mnm", "property": "a dopant's or impurity's charge states, levels and formation energy", "of": {"defect": "interstitial Mg"}, "series": ["Guests between the atoms in SnO2 (P4_2/mnm)", "Mg between the atoms in different crystals"], "results": {"r²SCAN": {"method": {"name": "r²SCAN supercell at one k-point, searched from several starting structures in PBEsol, corrected for its size, and set against HSE06's band edges, with the energies of the states that are stable or nearly so from a larger supercell of 144 atoms", "program": "VASP 6.6.1 for the supercells and the alignment of the band edges, and our DFT code for the host's permittivities, gap in HSE06 and competing phases, with our own scripts for the search, the relaxations and the size correction", "known_error": "As it's run here, against 10 measured levels of interstitials (all in Si or Ge), this method was 0.08 eV off on average, or 7% of the gap (18% at worst), where guessing mid-gap is 27% off. Any that it didn't find in the gap (2) count as at its edge. That passed our mark. The tests of the method as it's run here weren't blind: the calculation, and our rules for which values count, were refined after results on those cases had been seen, though nothing was fitted to them. Formation energies were checked only for 8 interstitial 3d metals in Si, and were 0.43 eV (16%) from measured ones on average, and mostly too low.", "formation_energies": "They are VASP's, all lowered by 0.02 eV, which is our DFT code's difference from it on single points at a charge of +2, each with its own elements. That is because VASP's PAW files here are lighter."}, "values": {"host_band_gap_in_HSE06_eV": 2.85, "stable_charges": [2, 1, 0], "further_charges_may_be_stable": true, "transition_levels": [{"charges": "+2/+1", "rests_on": "a hydrogen-like model with r²SCAN's band mass", "above_valence_band_eV": 2.75, "below_conduction_band_eV": 0.1, "kind": "shallow donor"}, {"charges": "+1/0", "rests_on": "a hydrogen-like model with r²SCAN's band mass", "above_valence_band_eV": 2.83, "below_conduction_band_eV": 0.02, "kind": "shallow donor"}], "formation_energy_with_fermi_level_at_valence_band_top_eV": {"+2": -3.49, "+1": -0.74, "0": 2.09}, "formation_energy_with_fermi_level_in_mid_gap_eV": -0.64, "growth_for_these_energies": {"favours_the_defect": "most", "chemical_potentials_from_elements_at_0_K_eV": {"Mg": -3.18}, "in_equilibrium_with": ["elemental Sn", "solid Mg₂SnO₄ from Alexandria"]}}, "bader_charges": {"method": "Bader's partition of r²SCAN's density in our DFT code, on VASP's structures and spins, in units of e. They are usually much smaller than formal charges.", "by_the_cell's_charge": {"+2": {"guest": 1.73, "nearest_neighbours": [{"element": "O", "count": 6, "mean_charge": -1.37, "in_the_perfect_crystal": -1.31}]}}}, "second_code": {"method": "Our DFT code repeated the stable states in r²SCAN as single points on VASP's structures and spins, with its own PAW files and its own energies of the elements. It then searched each for a lower electronic state, with the spin free and the atoms held. The structures, the band edges, any change in a larger supercell and any hydrogen-like estimate are taken from the first calculation, so those aren't checked.", "formation_energy_from_the_elements_in_mid_gap": {"VASP_eV": -3.8, "dft_eV": -3.82, "difference_as_percent": -0.5}, "search_by_charge": {"+2": "It found no state more than 0.05 eV lower."}}}, "HSE06": {"method": {"name": "HSE06 supercell at one k-point, with the atoms relaxed from where r²SCAN left them after a search in PBEsol, and corrected for its size, with r²SCAN's changes of energy in a larger supercell of 144 atoms", "program": "Our DFT code, after the semilocal runs in VASP 6.6.1, with our own scripts for the search, the relaxations and the size correction", "known_error": "As it's run here, against 9 measured levels of interstitials (all in Si or Ge), this method was 0.13 eV off on average, or 12% of the gap (28% at worst), where guessing mid-gap is 26% off. Any that it didn't find in the gap (2) count as at its edge. That missed our pass mark, since it lacked over a fifth of the levels. It gave no value for 1 more. The tests of the method as it's run here weren't blind: the calculation, and our rules for which values count, were refined after results on those cases had been seen, though nothing was fitted to them."}, "values": {"host_band_gap_eV": 2.86, "stable_charges": [2, 1, 0], "further_charges_may_be_stable": true, "transition_levels": [{"charges": "+2/+1", "rests_on": "a hydrogen-like model with r²SCAN's band mass", "above_valence_band_eV": 2.76, "below_conduction_band_eV": 0.1, "kind": "shallow donor"}, {"charges": "+1/0", "rests_on": "a hydrogen-like model with r²SCAN's band mass", "above_valence_band_eV": 2.84, "below_conduction_band_eV": 0.03, "kind": "shallow donor"}]}}, "DD-RSH-CAM": {"method": {"name": "DD-RSH-CAM supercell at one k-point, with the atoms relaxed from where r²SCAN left them after a search in PBEsol, and corrected for its size, with r²SCAN's changes of energy in a larger supercell of 144 atoms", "program": "Our DFT code, after the semilocal runs in VASP 6.6.1, with our own scripts for the search, the relaxations and the size correction", "known_error": "As it's run here, against 9 measured levels of interstitials (all in Si or Ge), this method was 0.23 eV off on average, or 20% of the gap (54% at worst), and mostly too high, where guessing mid-gap is 26% off. Any that it didn't find in the gap (2) count as at its edge. That missed our pass mark, since it lacked over a fifth of the levels. It gave no value for 1 more. The tests of the method as it's run here weren't blind: the calculation, and our rules for which values count, were refined after results on those cases had been seen, though nothing was fitted to them."}, "values": {"host_band_gap_eV": 4.14, "stable_charges": [2, 1, 0], "further_charges_may_be_stable": true, "transition_levels": [{"charges": "+2/+1", "rests_on": "a hydrogen-like model with r²SCAN's band mass", "above_valence_band_eV": 4.04, "below_conduction_band_eV": 0.1, "kind": "shallow donor"}, {"charges": "+1/0", "rests_on": "a hydrogen-like model with r²SCAN's band mass", "above_valence_band_eV": 4.12, "below_conduction_band_eV": 0.03, "kind": "shallow donor"}]}}}, "agreement": "The functionals r²SCAN, HSE06 and DD-RSH-CAM agree that this defect can turn positive (a donor level), and that it is stable at a charge of +2, +1 and 0. A level counts here however deep it is, and needn't dope the crystal. Further charges may be stable in each. Of the levels that can be compared, (+2/+1) differs most: r²SCAN, HSE06 and DD-RSH-CAM make it shallow by the same hydrogen-like model, and differ by 2% of the gap. These results aren't independent: the hybrids start from r²SCAN's structures and spins, or from each other's, and try no other charge, and r²SCAN takes HSE06's band edges.", "formation_energy_from_the_elements_in_mid_gap": {"about": "The guest comes from its element at 0 K, and any atom that it replaces returns to its own, so no compound limits their chemical potentials. The Fermi level is in the middle of HSE06's gap, and each method has its own lowest charge there. The elements have r²SCAN's structures and magnetic orders in each method, but for weak moments and moves worth under 0.05 eV, and any change that r²SCAN found in a larger supercell is added in each. Unless it's noted otherwise, the r²SCAN and rev-vdW-DF2 values are VASP's, shifted by our DFT code's difference from it on single points in r²SCAN. The HSE06 value comes from the same code and supercells as its levels, with no dispersion forces. The rev-vdW-DF2 value comes from single points in VASP on r²SCAN's structures and spins, at each charge within 0.5 eV of the lowest in r²SCAN. HSE06's and rev-vdW-DF2's formation energies haven't been checked against measurements.", "r²SCAN": {"program": "VASP, shifted towards our DFT code", "charge": 2, "energy_eV": -3.82}, "HSE06": {"program": "our DFT code", "charge": 2, "energy_eV": -3.64, "by_charge_with_fermi_level_at_valence_band_top_eV": {"+2": -6.51}}, "rev-vdW-DF2": {"program": "VASP, shifted towards our DFT code", "charge": 2, "energy_eV": -3.71}, "agreement": {"on_the_sign": "they agree", "spread_eV": 0.18, "spread_as_percent_of_the_mean_size": 5}}, "explaining_quantities": {"about": "These are for the first supercell, and the charges that came out stable, except those whose energy is only an estimate. Each functional relaxes from the last one's structure, and stops once it's predicted to gain under 8 meV more (16 in r²SCAN, after its first step), so distances may be a few hundredths of an Å off its own minimum, or still the last one's. One k-point can split bonds that should be equal, by as much as 6% for a soft centre in a narrow gap, and so a splitting of that size doesn't show a real distortion. A guest's move off its site may be false too. Orbitals are Kohn–Sham ones at the supercell's one k-point, which misses the band edges, and count from that functional's own valence-band top with no correction for the cell's charge, so they aren't transition levels. The nearest atoms needn't all be bonded.", "host_band_edges_on_r²SCAN's_structure_with_the_mean_potentials_aligned": {"r²SCAN": {"valence_band_top_eV": 0.0, "conduction_band_bottom_eV": 1.8}, "HSE06": {"valence_band_top_eV": -0.92, "conduction_band_bottom_eV": 1.93}}, "host_static_permittivity_in_r²SCAN_principal_values": [9.6, 12.0, 12.0], "r²SCAN": {"moments_and_shares": "within VASP's atomic spheres", "by_charge": {"+2": {"nearest_atoms_Å": {"O": [1.9, 1.9, 2.12, 2.12, 2.13, 2.13]}, "largest_move_of_a_host_atom_Å": 0.3, "the_cell's_moment_μB": 0, "highest_filled_orbital": {"eV": -0.28, "percent_on_the_guest": 0}, "lowest_empty_orbital": {"eV": 2.58, "percent_on_the_guest": 0}}}}, "HSE06": {"moments_and_shares": "Hirshfeld's and Voronoi's, in our DFT code", "by_charge": {"+2": {"nearest_atoms_Å": {"O": [1.9, 1.9, 2.13, 2.13, 2.13, 2.13]}, "largest_move_of_a_host_atom_Å": 0.3, "the_cell's_moment_μB": 0, "highest_filled_orbital": {"eV": -0.28, "percent_on_the_guest": 0}, "lowest_empty_orbital": {"eV": 3.71, "percent_on_the_guest": 0}}}}, "DD-RSH-CAM": {"moments_and_shares": "Hirshfeld's and Voronoi's, in our DFT code", "by_charge": {"+2": {"nearest_atoms_Å": {"O": [1.87, 1.87, 2.13, 2.13, 2.14, 2.14]}, "largest_move_of_a_host_atom_Å": 0.28, "the_cell's_moment_μB": 0, "highest_filled_orbital": {"eV": -0.27, "percent_on_the_guest": 0}, "lowest_empty_orbital": {"eV": 5.04, "percent_on_the_guest": 0}}}}}, "structure": {"host": {"relaxed_in": "r²SCAN", "relaxed_by": "our DFT code", "cell": {"a": 4.759, "c": 3.201}, "sites": [["Sn", "2a", 0, 0, 0], ["O", "4f", 0.3059, 0.3059, 0]], "starting_structure": "a measured one from the Crystallography Open Database"}, "defect_in_r²SCAN": {"supercell_vectors_Å": [[9.519, 0.0, 0.0], [0.0, 9.519, 0.0], [0.0, 0.0, 9.603]], "the_16_nearest_atoms_from_the_guest_by_charge_Å": {"+2": [["O", -1.05, 1.59, 0.0], ["O", 1.05, -1.59, 0.0], ["O", 1.34, 0.8, 1.44], ["O", -1.34, -0.8, 1.45], ["O", -1.33, -0.8, -1.45], ["O", 1.34, 0.8, -1.45], ["Sn", -2.66, 0.08, 0.0], ["Sn", 2.66, -0.08, 0.0], ["Sn", -0.01, -2.48, 1.62], ["Sn", 0.01, 2.48, 1.62], ["Sn", 0.01, 2.48, -1.63], ["Sn", -0.01, -2.48, -1.63], ["O", 0.94, 3.31, 0.0], ["O", -0.94, -3.31, 0.0], ["O", -0.91, 1.48, 3.17], ["O", 0.91, -1.48, 3.17]]}}}, "notes": {"on all the methods": ["Charges from +2 to 0 were calculated, in a supercell of 72 atoms whose images lie 9.5 Å apart. There, at one mean-value k-point, away from Γ, VASP relaxed twelve defect structures with PBEsol, and then, with r²SCAN, the best at each charge that the defect held. A relaxation stops, often at its first step in the second functional, once it is predicted to gain under 4 meV more in the first or 8 meV in the second (16 after its first step), and that gain is counted. One that runs out of steps may have up to 50 meV left. The size correction (after Kumagai and Oba) uses a static permittivity of 9.6 to 12.0 by axis. Of the structures in PBEsol, 4 began from random places, at a charge of +2. Where PBEsol left other forms near the best there, the lowest few were relaxed in r²SCAN too. That stage found no clearly lower state that is counted.", "No run was made at a negative charge, since the search stops where PBEsol shows no level of the defect's own for more electrons, so such a state isn't ruled out.", "Only its likeliest places and some random ones were calculated, so a lower one may have been missed.", "A guest that takes a host atom's site, and leaves that atom between the others, can count as this defect too, but the search often misses such forms. The values aren't compared with those of the two as separate defects, which may cost less.", "Only the nearest neighbours are listed, so longer bonds may be left out.", "Every value leaves out spin–orbit coupling, which in r²SCAN hardly changes the host's gap.", "The host was relaxed with its symmetry kept. On a coarser k-mesh that both codes took, VASP's gap with the supercell's PAW files differs from our DFT code's in HSE06 by −0.016 eV (−0.5%), and in DD-RSH-CAM by −0.038 eV (−0.9%).", "DD-RSH-CAM's share of exact exchange comes from the electronic permittivity in r²SCAN, and wasn't made self-consistent. Fitted to the screening in the random-phase approximation on r²SCAN's bands, its inverse range is 1.46 Å⁻¹.", "The search can still miss a lower structure. In 91 settled defects of a random sample, twelve further random starting structures at each charge that they held lowered the least energy at some Fermi level by over 0.1 eV in 11, in r²SCAN's first supercell. The median of those falls was 0.4 eV (17% of the gap), and the largest 1.9 eV. Counting unstable charges too, 27 of 424 states fell by over 0.1 eV. This record's values include no such further random structures.", "To scale any error here, 0.1 eV is 3.5% of this crystal's gap in HSE06. The tests and other runs of ours that the methods' notes cite mostly used earlier builds of the programs."], "on r²SCAN": ["Aligned by the mean electrostatic potential, HSE06's valence-band top lies 0.92 eV below r²SCAN's, and its conduction-band bottom 0.13 eV above r²SCAN's, whose gap is 1.80 eV with the supercell's settings. Unless it is said below, a deep level stays put while those edges move, so its depth changes by that edge's shift.", "With r²SCAN, VASP also relaxed the states that are stable or nearly so in a larger supercell, of 144 atoms whose images lie 13.5 Å apart, and corrected them likewise. That changed their energies by +0.03 eV at +2. The results include those changes, while the structures are the first cell's. Any other charge takes the change of the nearest one that was repeated. Counting from the valence-band top, the first cell alone gave (+2/+1) shallow, about 0.099 eV from the conduction-band bottom by a hydrogen-like model; (+1/0) shallow, about 0.025 eV from the conduction-band bottom by a hydrogen-like model.", "The level (+2/+1) is shallow: no deeper state of its electron was found by a search that began in PBEsol, and a hydrogen-like model with a calculated band mass of 0.22 free-electron masses binds it by roughly 0.099 eV. The level (+1/0) is shallow: no deeper state of its electron was found by a search that began in PBEsol, and a hydrogen-like model with a calculated band mass of 0.22 free-electron masses binds it by roughly 0.025 eV.", "At a charge of +2, it has 6 O at 1.90 to 2.13 Å.", "From its element at 0 K, whatever else that would form, it costs 3.18 eV less.", "O₂ is taken as no richer than at 1000 K and 1 bar, and all else is at 0 K. With the Fermi level less than 1.75 eV above the valence-band top its energy is below zero, so it would form until it had pushed the Fermi level back.", "HSE06 often makes so wide a gap too narrow, by a few tenths of an eV or, in the widest, by over 2 eV, so levels may lie further from one edge or both than is given, and one just inside the true gap may be missed. The edges' error also passes into the formation energies of charged states, and of those with a shallow or localised carrier.", "The chemical potentials rest on energies at 0 K in r²SCAN, by our DFT code, of the elements, the host and any competing phases, each relaxed within its symmetry and searched for lower magnetic states in small cells. Those phases were picked from lists of known and predicted crystals by earlier calculations and learned potentials' estimates, so one may have been missed. Unmeasured cells that seem to be only the host with a little of the guest weren't counted.", "The potentials depend on a compound of which our lists have no measured structure. If it isn't really so stable, the defect would usually cost less."], "on HSE06": ["Our DFT code then relaxed the perfect cell and two of the defect's structures in HSE06, on the same lattice. The perfect cell's atoms hardly moved. The valence-band top and the gap of 2.86 eV are HSE06's by our DFT code for the crystal's own cell, whose atoms were relaxed likewise, but on a k-mesh and with its symmetry kept. That widened the gap by 0.01 eV.", "At each structure's end our DFT code searched for a lower electronic state, with the net spin free. The atoms were held in that search, so it can miss a state that is lower only once they have moved. For the states that count it found none more than 0.03 eV lower.", "With r²SCAN, VASP also relaxed the states that are stable or nearly so in a larger supercell, of 144 atoms whose images lie 13.5 Å apart, and corrected them likewise. That changed their energies by +0.03 eV at +2. HSE06 wasn't run in that cell, and its energies at those charges are given the same changes. Any other charge takes the change of the nearest one that was repeated.", "As the Fermi level rises through the gap, the defect's charge goes from +2 to +1, then 0. (+2/+1) is shallow: no deeper state of its electron was found, and a hydrogen-like model with a calculated band mass of 0.22 free-electron masses binds it by roughly 0.099 eV. (+1/0) is shallow: no deeper state of its electron was found, and a hydrogen-like model with a calculated band mass of 0.22 free-electron masses binds it by roughly 0.025 eV. No negative state was found to be stable in the gap.", "Counting from the valence-band top, the study from r²SCAN's energies, in HSE06's gap of 2.85 eV on r²SCAN's structure, has (+2/+1) shallow, about 0.099 eV from the conduction-band bottom by a hydrogen-like model; (+1/0) shallow, about 0.025 eV from the conduction-band bottom by a hydrogen-like model.", "At a charge of +2, it has 6 O at 1.90 to 2.13 Å.", "In HSE06 some of the charge is in a band at a charge of +1, so that state is left out.", "The defect's own relaxation in HSE06 gained 0.01 eV at +2.", "These further numbers aren't settled. A state at a charge of +1 isn't counted, since some of the charge is in a band. If it is counted, then by HSE06's own states, at +2 and +1, (+2/+1) lies 0.37 eV inside the conduction band. The energy of so spread an electron depends on the cell. At its one k-point, the perfect crystal's lowest empty level lies 1.00 eV above the conduction-band bottom, and the electron gains up to 0.15 eV by exchange with itself.", "A shallow level's depth isn't the hybrid's own, since the model takes the mass and permittivity that the study in r²SCAN used. HSE06 often makes so wide a gap too narrow, by a few tenths of an eV or, in the widest, by over 2 eV, so levels may lie further from one edge or both than is given, and one just inside the true gap may be missed."], "on DD-RSH-CAM": ["Our DFT code then relaxed the perfect cell and two of the defect's structures in DD-RSH-CAM, on the same lattice. The perfect cell's atoms moved by up to 0.01 Å, which gained 0.02 eV, and the defect's structures were given the same moves beforehand. The valence-band top and the gap of 4.14 eV are DD-RSH-CAM's by our DFT code for the crystal's own cell, whose atoms were relaxed likewise, but on a k-mesh and with its symmetry kept. That widened the gap by 0.02 eV. DD-RSH-CAM's share of exact exchange falls from 100% at short range to 24% at long range, which is the inverse of the crystal's electronic permittivity, and is half way between at 0.3 Å.", "At each structure's end our DFT code searched for a lower electronic state, with the net spin free. The atoms were held in that search, so it can miss a state that is lower only once they have moved. For the states that count it found none more than 0.03 eV lower.", "With r²SCAN, VASP also relaxed the states that are stable or nearly so in a larger supercell, of 144 atoms whose images lie 13.5 Å apart, and corrected them likewise. That changed their energies by +0.03 eV at +2. DD-RSH-CAM wasn't run in that cell, and its energies at those charges are given the same changes. Any other charge takes the change of the nearest one that was repeated.", "As the Fermi level rises through the gap, the defect's charge goes from +2 to +1, then 0. (+2/+1) is shallow: no deeper state of its electron was found, and a hydrogen-like model with a calculated band mass of 0.22 free-electron masses binds it by roughly 0.099 eV. (+1/0) is shallow: no deeper state of its electron was found, and a hydrogen-like model with a calculated band mass of 0.22 free-electron masses binds it by roughly 0.025 eV. No negative state was found to be stable in the gap.", "Counting from the valence-band top, the study from r²SCAN's energies, in HSE06's gap of 2.9 eV, has (+2/+1) shallow, about 0.099 eV from the conduction-band bottom by a hydrogen-like model; (+1/0) shallow, about 0.025 eV from the conduction-band bottom by a hydrogen-like model.", "At a charge of +2, it has 6 O at 1.87 to 2.14 Å.", "In DD-RSH-CAM some of the charge is in a band at a charge of +1, so that state is left out.", "The defect's own relaxation in DD-RSH-CAM gained 0.04 eV at +2.", "These further numbers aren't settled. A state at a charge of +1 isn't counted, since some of the charge is in a band. If it is counted, then by DD-RSH-CAM's own states, at +2 and +1, (+2/+1) lies 0.08 eV inside the conduction band. The energy of so spread an electron depends on the cell. At its one k-point, the perfect crystal's lowest empty level lies 1.07 eV above the conduction-band bottom, and the electron gains up to 0.45 eV by exchange with itself.", "A shallow level's depth isn't the hybrid's own, since the model takes the mass and permittivity that the study in r²SCAN used. In our tests on oxides of Zn, Cd or main-group metals, DD-RSH-CAM's gap was usually wider than the measured one, in nine of them by 0.7 eV on average. So this gap may be too wide, and levels may lie nearer one edge or both than is given."]}, "run_times": ["HSE06 single point, with a search for lower states, in our DFT code (72 atoms): 282 s on 8 vCPUs (AMD EPYC).", "HSE06 relaxation, with a search for lower states, in our DFT code (72 atoms): 135 s on 8 vCPUs (AMD EPYC).", "HSE06 band edges of the host in our DFT code (6 atoms): 7 s on 16 vCPUs (AMD EPYC).", "HSE06 relaxation of the host's own cell in our DFT code (6 atoms): 16 s on 8 vCPUs (AMD EPYC).", "HSE06 band edges of the host in our DFT code (6 atoms): 15 s on 8 vCPUs (AMD EPYC).", "HSE06 relaxation, with a search for lower states, in our DFT code, 2 runs (73 atoms): 14 to 22 s each on one H200.", "DD-RSH-CAM single point, with a search for lower states, in our DFT code (72 atoms): 334 s on 8 vCPUs (AMD EPYC).", "DD-RSH-CAM relaxation, with a search for lower states, in our DFT code (72 atoms): 217 s on 8 vCPUs (AMD EPYC).", "DD-RSH-CAM band edges of the host in our DFT code (6 atoms): 11 s on 16 vCPUs (AMD EPYC).", "DD-RSH-CAM relaxation of the host's own cell in our DFT code (6 atoms): 16 s on 8 vCPUs (AMD EPYC).", "DD-RSH-CAM band edges of the host in our DFT code (6 atoms): 15 s on 8 vCPUs (AMD EPYC).", "DD-RSH-CAM relaxation, with a search for lower states, in our DFT code, 2 runs (73 atoms): 29 to 31 s each on one H200.", "HSE06 single point of a reference in our DFT code (2 atoms): 24 s on 8 vCPUs (AMD EPYC).", "r²SCAN single point, with a search for lower states, in our DFT code, 2 runs (72 to 73 atoms): 32 to 95 s each on 8 vCPUs (AMD EPYC, Intel Xeon).", "r²SCAN single point of a reference in our DFT code (2 atoms): 4 s on 8 vCPUs (AMD EPYC)."]}